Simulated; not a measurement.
{"material": "amorphous SiO₂/largely crystalline HfO₂ with an oxide layer of 75% Sr and 25% Ta", "family": "dipole layers between amorphous silica and largely crystalline hafnia", "design": {"dopant": "Sr", "codopant": "Ta", "share": 25}, "added_cations_1e14_per_cm2": {"Sr": 5.44, "Ta": 1.81}, "method": "Learned potentials made this structure. NEP89 quenched the two films, and PET-MAD relaxed them, and then, with every mass set to 25 u, melted the middle of the stack at 5000 K, held it at 3200 K for 4.5 ps, cooled it to 1400 K in 9 ps and then to 100 K, and relaxed it. r²SCAN at 500 eV (PAW, Γ point, dipole correction) then relaxed it for up to 12 steps, towards 0.12 eV/Å. Atoms tagged 0 stayed where the potentials put them, and those tagged 2 moved as one body. The undoped stacks' and crystalline oxides' values were calculated beforehand in the DFT code, with the same PAW files. A threshold shift is the vacuum step of a blank, which is the same stack with a layer of HfO₂, less this stack's.", "check_against_measurements": "This method missed its check: for six elements, differences between mean shifts were 0.32 V off, where 0.25 was allowed and predicting no change gives 0.44. That supports a large change's direction, and not its size. The other quantities are unchecked. Measured with Sr alone, in other stacks: the most negative of five caps of unknown dose (Kirsch et al., Applied Physics Letters, 2008), whose shifts were 0.25 to 0.6 V in size (Sivasubramani et al., VLSI Symposium 2007).", "limits": "There is no silicon channel, gate metal or fixed charge, and the layer was put at the interface by hand. The potentials have no explicit long-range electrostatics. PET-MAD's energies favour large dipoles more than r²SCAN's do, so it probably exaggerates differences between layers. The slab's free faces can set its gap. The melt's height is fixed by an assumed volume for each oxide, which the added thickness mostly repeats.", "note": "This is one small glass. Its step scatters from glass to glass by 0.6 to 1.2 V, depending on the layer, so only the mean of many is a prediction. A state's shares are as the DFT code divides it among the atoms, and another division would give other shares.", "zero_of_the_shifts": "The blank only adds HfO₂ to HfO₂, which should shift nothing, yet its vacuum step lies 0.26 ± 0.05 V from that of the stack with no layer, for an unknown cause. So the zero of these shifts is unsure by about that much, and those from the blank were mostly more negative than the measured ones.", "threshold_shift_of_all_cells_V": {"mean": -0.908, "standard_error": 0.078, "cells": 128, "mean_from_the_stack_with_no_layer": -0.643}, "r2SCAN": {"vacuum_step_hafnia_less_silica_eV": 0.195, "slab_gap_eV": 3.658, "highest_filled_state_shares": {"O": 0.95, "Si": 0.0, "Hf": 0.05, "Sr": 0.0, "Ta": 0.0}, "lowest_empty_state_shares": {"O": 0.59, "Si": 0.36, "Hf": 0.0, "Sr": 0.03, "Ta": 0.02}, "threshold_shift_V": -1.461, "largest_force_left_eV_per_angstrom": 0.118, "dopants": {"Sr": {"effective_coordination_number": 4.88, "oxygen_bond_angstrom": 2.527, "share_of_its_oxygens_on_Si": 0.8, "share_of_its_oxygens_on_Hf": 0.28}, "Ta": {"effective_coordination_number": 4.72, "oxygen_bond_angstrom": 1.92, "share_of_its_oxygens_on_Si": 0.44, "share_of_its_oxygens_on_Hf": 0.33}}, "Si_O_Si_bridges": 39, "oxygens_on_one_Si": 18, "O_O_bonds": 0}, "structure_from_the_learned_potentials": {"cell_angstrom": [10.5, 10.5, 29.0], "elements": "O O Si O O O O O O Si Si O Si Si Si O O O Si O O O Si O O O Si Si O O Si O O O Si O Si O O Si O O O O O Si O Si O Si Si O O Si Si Si O O O O O Si O O O O Si Si O O O O Hf O O Hf Hf O O Hf O O O Hf O O O O O O O O O Hf O O O Hf Hf O O Hf O Hf O O Hf O Hf O Hf O O O Hf O Hf Hf O O O O O Hf Hf O Hf Hf Hf Hf O O O O O O Hf O O O O Hf O O Sr Sr Sr Sr Sr O O O O O Ta O O O O Ta O O Sr", "tags": "0111101110000010111110111110000101101110001000100110001101101110110101012112212111112221121122221122211112222121211112222211211211111122112222221111111111111111111", "positions_angstrom": [[4.499, 5.243, 7.925], [2.116, 2.825, 9.505], [4.138, 3.03, 13.322], [7.248, 7.741, 17.877], [9.232, 8.914, 14.43], [5.368, 9.921, 7.755], [6.972, 7.828, 10.086], [8.497, 1.815, 11.266], [7.796, 7.708, 12.611], [0.792, 3.009, 8.576], [7.914, 2.068, 6.301], [8.447, 5.785, 8.434], [2.76, 0.124, 5.561], [0.438, 2.083, 5.791], [8.06, 6.553, 9.863], [2.792, 8.955, 5.147], [4.422, 5.645, 11.404], [9.48, 7.427, 10.01], [9.632, 5.112, 13.354], [7.509, 5.412, 10.813], [3.496, 9.418, 9.534], [0.823, 3.657, 5.406], [7.78, 0.501, 10.583], [6.451, 1.122, 9.73], [9.434, 9.77, 16.791], [9.543, 4.123, 12.035], [2.08, 3.05, 11.139], [3.788, 9.513, 7.948], [1.086, 4.467, 7.857], [6.609, 2.054, 5.296], [2.963, 7.455, 5.978], [7.033, 10.044, 11.646], [4.731, 3.863, 5.671], [3.718, 1.792, 14.228], [6.689, 8.421, 11.597], [4.02, 1.155, 5.142], [0.58, 4.542, 15.895], [7.039, 10.392, 18.005], [8.909, 10.119, 9.806], [8.201, 5.135, 6.977], [9.337, 1.757, 5.548], [6.716, 5.608, 6.408], [0.756, 2.239, 11.647], [8.079, 3.522, 7.005], [2.84, 0.066, 7.18], [6.01, 0.874, 8.171], [5.332, 8.151, 12.345], [5.057, 2.26, 5.828], [9.622, 5.495, 6.207], [9.802, 2.818, 11.156], [9.164, 10.297, 15.313], [3.342, 8.028, 7.455], [1.396, 0.926, 5.1], [5.08, 5.308, 6.396], [2.389, 9.082, 10.742], [9.314, 8.082, 13.071], [7.493, 1.018, 7.492], [9.556, 4.2, 16.431], [7.873, 2.481, 18.897], [1.676, 6.366, 5.995], [10.036, 1.041, 14.852], [6.486, 0.562, 16.574], [9.992, 3.083, 9.536], [4.261, 6.503, 5.598], [2.64, 9.94, 12.015], [10.131, 6.662, 13.082], [0.707, 5.04, 6.344], [9.945, 8.947, 10.368], [0.707, 1.94, 7.373], [3.532, 2.704, 11.738], [5.08, 1.998, 7.441], [7.602, 0.421, 15.36], [9.076, 4.655, 22.36], [5.585, 10.194, 20.32], [9.07, 10.359, 19.971], [3.824, 2.069, 23.466], [7.324, 2.07, 23.468], [7.157, 4.889, 18.144], [5.573, 6.018, 23.841], [2.076, 8.9, 18.475], [2.093, 10.055, 20.262], [2.988, 7.16, 13.858], [5.565, 4.891, 20.214], [8.822, 8.889, 18.415], [0.32, 8.792, 22.084], [9.077, 3.213, 23.89], [3.824, 8.791, 22.081], [2.283, 8.903, 16.049], [0.1, 2.628, 18.769], [3.828, 6.07, 21.882], [8.845, 7.436, 19.924], [6.214, 2.159, 16.762], [7.318, 8.79, 22.083], [9.069, 9.904, 22.368], [7.322, 6.071, 21.882], [9.07, 0.77, 23.84], [2.149, 4.836, 20.25], [0.246, 6.483, 19.799], [5.572, 9.908, 22.371], [7.328, 3.541, 22.074], [2.073, 3.211, 23.884], [0.546, 0.962, 19.727], [3.721, 2.233, 18.114], [5.538, 3.458, 18.4], [9.03, 4.953, 20.2], [0.324, 6.072, 21.881], [5.577, 4.658, 22.359], [5.573, 0.773, 23.847], [0.321, 7.314, 23.471], [5.71, 3.367, 13.09], [3.822, 7.316, 23.47], [3.948, 9.78, 18.371], [9.068, 8.459, 23.895], [5.378, 7.374, 19.453], [9.118, 3.976, 18.415], [2.098, 7.411, 19.971], [7.13, 6.287, 19.635], [0.322, 2.068, 23.464], [2.072, 6.016, 23.837], [3.826, 3.54, 22.072], [2.072, 0.769, 23.837], [0.32, 0.821, 21.881], [3.354, 7.301, 17.795], [7.154, 0.911, 19.831], [7.319, 7.315, 23.472], [4.828, 7.312, 15.805], [2.095, 3.562, 18.598], [2.072, 9.903, 22.365], [5.284, 8.394, 17.545], [3.75, 6.16, 19.714], [3.418, 4.516, 13.628], [1.392, 5.996, 15.975], [2.185, 2.107, 20.076], [1.606, 3.455, 16.527], [3.83, 0.821, 21.883], [2.072, 8.458, 23.893], [3.859, 0.862, 19.697], [0.45, 5.145, 18.379], [7.32, 0.821, 21.884], [0.324, 3.541, 22.07], [5.569, 8.462, 23.9], [2.076, 4.655, 22.359], [9.073, 6.018, 23.839], [5.575, 3.215, 23.885], [5.857, 3.783, 10.585], [1.827, 1.154, 15.778], [8.044, 2.831, 14.856], [6.082, 5.988, 13.532], [2.739, 6.013, 9.099], [9.952, 9.085, 11.982], [1.82, 4.678, 11.316], [2.415, 7.435, 11.093], [3.887, 4.724, 18.251], [8.202, 5.088, 14.039], [2.918, 5.949, 12.343], [0.957, 9.237, 9.887], [0.194, 8.045, 18.384], [5.357, 9.991, 16.143], [0.311, 4.41, 14.258], [2.867, 7.193, 15.801], [1.192, 0.19, 18.028], [5.505, 2.16, 19.898], [4.249, 9.82, 13.711]]}, "structure_after_r2SCAN": {"cell_angstrom": [10.5, 10.5, 29.0], "elements": "O O Si O O O O O O Si Si O Si Si Si O O O Si O O O Si O O O Si Si O O Si O O O Si O Si O O Si O O O O O Si O Si O Si Si O O Si Si Si O O O O O Si O O O O Si Si O O O O Hf O O Hf Hf O O Hf O O O Hf O O O O O O O O O Hf O O O Hf Hf O O Hf O Hf O O Hf O Hf O Hf O O O Hf O Hf Hf O O O O O Hf Hf O Hf Hf Hf Hf O O O O O O Hf O O O O Hf O O Sr Sr Sr Sr Sr O O O O O Ta O O O O Ta O O Sr", "tags": "0111101110000010111110111110000101101110001000100110001101101110110101012112212111112221121122221122211112222121211112222211211211111122112222221111111111111111111", "positions_angstrom": [[4.499, 5.243, 7.925], [2.108, 2.756, 9.491], [4.013, 2.974, 13.364], [7.044, 7.62, 17.792], [9.116, 8.875, 14.389], [5.368, 9.921, 7.755], [6.903, 7.852, 10.035], [8.454, 1.833, 11.25], [7.734, 7.694, 12.542], [0.792, 3.009, 8.576], [7.914, 2.068, 6.301], [8.447, 5.785, 8.434], [2.76, 0.124, 5.561], [0.438, 2.083, 5.791], [8.004, 6.58, 9.831], [2.792, 8.955, 5.147], [4.41, 5.62, 11.488], [9.412, 7.456, 9.977], [9.503, 5.086, 13.299], [7.458, 5.445, 10.778], [3.477, 9.403, 9.527], [0.823, 3.657, 5.406], [7.766, 0.501, 10.572], [6.437, 1.122, 9.725], [9.205, 9.726, 16.749], [9.485, 4.155, 11.942], [2.054, 3.007, 11.119], [3.788, 9.513, 7.948], [1.086, 4.467, 7.857], [6.609, 2.054, 5.296], [2.963, 7.455, 5.978], [7.024, 10.043, 11.627], [4.731, 3.863, 5.671], [3.55, 1.73, 14.233], [6.628, 8.429, 11.558], [4.02, 1.155, 5.142], [0.378, 4.461, 15.845], [6.78, 10.26, 17.908], [8.908, 10.149, 9.793], [8.201, 5.135, 6.977], [9.337, 1.757, 5.548], [6.716, 5.608, 6.408], [0.711, 2.231, 11.632], [8.079, 3.522, 7.005], [2.84, 0.066, 7.18], [6.01, 0.874, 8.171], [5.267, 8.193, 12.312], [5.057, 2.26, 5.828], [9.622, 5.495, 6.207], [9.772, 2.825, 11.128], [8.968, 10.256, 15.267], [3.342, 8.028, 7.455], [1.396, 0.926, 5.1], [5.08, 5.308, 6.396], [2.338, 9.055, 10.707], [9.244, 8.059, 13.027], [7.493, 1.018, 7.492], [9.341, 4.108, 16.336], [7.614, 2.361, 18.828], [1.676, 6.366, 5.995], [9.827, 1.008, 14.805], [6.264, 0.459, 16.479], [9.977, 3.075, 9.509], [4.261, 6.503, 5.598], [2.519, 9.958, 11.958], [10.037, 6.63, 13.059], [0.707, 5.04, 6.344], [9.92, 8.952, 10.344], [0.707, 1.94, 7.373], [3.491, 2.655, 11.746], [5.08, 1.998, 7.441], [7.389, 0.329, 15.269], [8.841, 4.49, 22.263], [5.355, 10.039, 20.212], [8.836, 10.216, 19.874], [3.59, 1.903, 23.369], [7.09, 1.904, 23.371], [6.936, 4.77, 18.032], [5.338, 5.852, 23.744], [1.839, 8.77, 18.415], [1.846, 9.912, 20.172], [2.942, 7.107, 13.817], [5.346, 4.738, 20.108], [8.622, 8.75, 18.336], [0.086, 8.627, 21.987], [8.842, 3.048, 23.793], [3.589, 8.626, 21.984], [2.088, 8.799, 15.935], [-0.145, 2.485, 18.67], [3.593, 5.904, 21.785], [8.625, 7.296, 19.843], [5.999, 2.054, 16.672], [7.084, 8.625, 21.986], [8.834, 9.739, 22.27], [7.087, 5.906, 21.785], [8.835, 0.604, 23.743], [1.911, 4.699, 20.148], [0.022, 6.331, 19.71], [5.337, 9.742, 22.274], [7.094, 3.376, 21.977], [1.838, 3.046, 23.787], [0.302, 0.829, 19.641], [3.496, 2.098, 18.034], [5.314, 3.331, 18.339], [8.809, 4.806, 20.088], [0.09, 5.907, 21.784], [5.342, 4.492, 22.262], [5.338, 0.607, 23.75], [0.086, 7.149, 23.374], [5.598, 3.311, 13.221], [3.588, 7.15, 23.373], [3.704, 9.653, 18.285], [8.833, 8.294, 23.798], [5.156, 7.228, 19.369], [8.883, 3.829, 18.319], [1.869, 7.269, 19.891], [6.913, 6.146, 19.544], [0.088, 1.903, 23.367], [1.837, 5.85, 23.74], [3.592, 3.374, 21.975], [1.838, 0.604, 23.74], [0.085, 0.655, 21.784], [3.128, 7.184, 17.718], [6.914, 0.767, 19.746], [7.084, 7.15, 23.374], [4.679, 7.198, 15.794], [1.867, 3.421, 18.52], [1.837, 9.738, 22.268], [5.099, 8.313, 17.506], [3.52, 6.021, 19.632], [3.265, 4.447, 13.625], [1.2, 5.914, 15.904], [1.94, 1.965, 19.984], [1.394, 3.356, 16.451], [3.595, 0.655, 21.786], [1.837, 8.293, 23.796], [3.623, 0.728, 19.613], [0.226, 5.013, 18.269], [7.085, 0.656, 21.787], [0.09, 3.376, 21.973], [5.335, 8.297, 23.802], [1.841, 4.49, 22.262], [8.838, 5.852, 23.742], [5.34, 3.05, 23.788], [5.91, 3.749, 10.792], [1.63, 1.049, 15.75], [7.8, 2.782, 14.774], [5.951, 6.13, 13.72], [2.764, 6.02, 9.105], [9.934, 9.057, 11.958], [1.797, 4.638, 11.228], [2.379, 7.416, 11.069], [3.656, 4.598, 18.159], [8.05, 5.05, 13.933], [2.852, 5.898, 12.338], [0.925, 9.193, 9.821], [-0.029, 7.891, 18.28], [5.13, 9.895, 16.049], [0.15, 4.346, 14.202], [2.686, 7.097, 15.768], [0.962, 0.055, 17.949], [5.268, 2.011, 19.816], [4.066, 9.772, 13.696]]}, "run_times": ["melt and quench of 2 cells with the learned potential PET-MAD, 64 runs (163 atoms): 2,571 to 5,003 s each on 4 vCPUs (AMD EPYC, Intel Xeon).", "r²SCAN relaxation, 128 runs (163 atoms): 130 to 856 s each on 16 vCPUs (AMD EPYC, Intel Xeon).", "HSE06 single point, 4 runs (163 atoms): 419 to 709 s each on 16 vCPUs (AMD EPYC, Intel Xeon)."]}